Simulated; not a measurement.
{"series": "Rh in conducting borides, oxides and phosphides, on a metal's site", "what_changes": "the host", "about": "These values are gathered from the members' own records, and the series may have further members that aren't given here. A pair of members is compared in the methods that have both. The methods disagree on it if two put it in opposite orders, each by more than any stated margin, and it's otherwise too close to tell if one is within that margin. Signs are counted likewise. A percentage is null where the mean size is within the margin. Agreement between methods doesn't show that they're right.", "quantities": [{"quantity": "the solution energy from the guest's element, with the replaced atom going to its own pure element, in eV", "methods_and_checks": [{"for": ["TiB₂ (Ti site)", "ZrB₂ (Zr site)", "NbB₂ (Nb site)", "MoP (Mo site)", "HfB₂ (Hf site)", "TaB₂ (Ta site)", "IrO₂ (Ir site)"], "about": "Calculated in the DFT code at 0 K, at r²SCAN's structures, which began from a learned potential's search. The other methods are single points. These solution energies haven't been checked against measurements."}, {"for": ["RuO₂ (Ru site)"], "about": "The other methods are single points. These solution energies haven't been checked against measurements."}], "members": [{"member": "TiB₂ (Ti site)", "note": "Its own record lists a doubt.", "r²SCAN": 4.67, "PBEsol": 4.54, "RPBE": 4.3, "optB86b-vdW": 4.51}, {"member": "ZrB₂ (Zr site)", "note": "Its own record lists a doubt.", "r²SCAN": 4.73, "PBEsol": 4.79, "RPBE": 4.44, "optB86b-vdW": 4.71}, {"member": "NbB₂ (Nb site)", "note": "Its own record lists a doubt.", "r²SCAN": 2.34, "PBEsol": 2.55, "RPBE": 2.28, "optB86b-vdW": 2.43}, {"member": "MoP (Mo site)", "r²SCAN": 1.12, "PBEsol": 1.19, "RPBE": 1.07, "optB86b-vdW": 1.15}, {"member": "RuO₂ (Ru site)"}, {"member": "HfB₂ (Hf site)", "note": "Its own record lists a doubt.", "r²SCAN": 4.87, "PBEsol": 4.87, "RPBE": 4.47, "optB86b-vdW": 4.74}, {"member": "TaB₂ (Ta site)", "note": "Its own record lists a doubt.", "r²SCAN": 1.72, "PBEsol": 1.97, "RPBE": 1.59, "optB86b-vdW": 1.81}, {"member": "IrO₂ (Ir site)", "r²SCAN": -0.22, "PBEsol": -0.21, "RPBE": -0.23, "optB86b-vdW": -0.2}]}, {"quantity": "the migration barrier of the guest and a vacancy as a pair, along the easiest direction, in eV", "methods_and_checks": [{"for": ["TiB₂ (Ti site)", "ZrB₂ (Zr site)", "NbB₂ (Nb site)", "MoP (Mo site)", "HfB₂ (Hf site)", "TaB₂ (Ta site)", "IrO₂ (Ir site)"], "about": "Calculated in the DFT code at 0 K, at r²SCAN's structures, which began from a learned potential's search. The other methods are single points. In compounds, activation energies were on average 51% off the measured ones, and 9 of 10 were too high. That misses our mark for the values."}, {"for": ["RuO₂ (Ru site)"], "about": "The other methods are single points. In compounds, activation energies were on average 51% off the measured ones, and 9 of 10 were too high. That misses our mark for the values."}], "members": [{"member": "TiB₂ (Ti site)", "note": "Its own record lists a doubt.", "r²SCAN": 5.41, "PBEsol": 5.61, "RPBE": 5.2, "optB86b-vdW": 5.4}, {"member": "ZrB₂ (Zr site)", "note": "Its own record lists a doubt.", "r²SCAN": 4.54, "PBEsol": 4.88, "RPBE": 4.53, "optB86b-vdW": 4.68}, {"member": "NbB₂ (Nb site)", "note": "A host atom's hop limits the path, and atoms can take wrong sites well under its top. Cycles with two host atoms on wrong sites weren't tried, so the barrier is an upper bound. Its own record lists a doubt.", "r²SCAN": 4.61, "PBEsol": 4.91, "RPBE": 4.52, "optB86b-vdW": 4.57}, {"member": "MoP (Mo site)", "r²SCAN": 3.83, "PBEsol": 3.97, "RPBE": 3.67, "optB86b-vdW": 3.81}, {"member": "RuO₂ (Ru site)"}, {"member": "HfB₂ (Hf site)", "note": "Its own record lists a doubt.", "r²SCAN": 4.88, "PBEsol": 5.17, "RPBE": 4.72, "optB86b-vdW": 4.92}, {"member": "TaB₂ (Ta site)", "note": "A host atom's hop limits the path, and atoms can take wrong sites well under its top. Cycles with two host atoms on wrong sites weren't tried, so the barrier is an upper bound. Its own record lists a doubt.", "r²SCAN": 4.7, "PBEsol": 4.91, "RPBE": 4.5, "optB86b-vdW": 4.56}, {"member": "IrO₂ (Ir site)", "r²SCAN": 4.59, "PBEsol": 4.51, "RPBE": 3.91, "optB86b-vdW": 4.37}]}, {"quantity": "the activation energy at a fixed concentration of vacancies, in eV", "methods_and_checks": [{"for": ["TiB₂ (Ti site)", "ZrB₂ (Zr site)", "NbB₂ (Nb site)", "MoP (Mo site)", "HfB₂ (Hf site)", "TaB₂ (Ta site)", "IrO₂ (Ir site)"], "about": "Calculated in the DFT code at 0 K, at r²SCAN's structures, which began from a learned potential's search. The other methods are single points. In compounds, activation energies were on average 51% off the measured ones, and 9 of 10 were too high. That misses our mark for the values."}, {"for": ["RuO₂ (Ru site)"], "about": "The other methods are single points. In compounds, activation energies were on average 51% off the measured ones, and 9 of 10 were too high. That misses our mark for the values."}], "members": [{"member": "TiB₂ (Ti site)", "note": "Its own record lists a doubt.", "r²SCAN": 4.8, "PBEsol": 4.94, "RPBE": 4.59, "optB86b-vdW": 4.77}, {"member": "ZrB₂ (Zr site)", "note": "Its own record lists a doubt.", "r²SCAN": 4.2, "PBEsol": 4.38, "RPBE": 4.12, "optB86b-vdW": 4.19}, {"member": "NbB₂ (Nb site)", "note": "A host atom's hop limits the path, and atoms can take wrong sites well under its top. Cycles with two host atoms on wrong sites weren't tried, so the barrier is an upper bound. Its own record lists a doubt.", "r²SCAN": 4.61, "PBEsol": 4.91, "RPBE": 4.52, "optB86b-vdW": 4.58}, {"member": "MoP (Mo site)", "r²SCAN": 3.57, "PBEsol": 3.73, "RPBE": 3.43, "optB86b-vdW": 3.57}, {"member": "RuO₂ (Ru site)"}, {"member": "HfB₂ (Hf site)", "note": "Its own record lists a doubt.", "r²SCAN": 4.49, "PBEsol": 4.69, "RPBE": 4.31, "optB86b-vdW": 4.47}, {"member": "TaB₂ (Ta site)", "note": "A host atom's hop limits the path, and atoms can take wrong sites well under its top. Cycles with two host atoms on wrong sites weren't tried, so the barrier is an upper bound. Its own record lists a doubt.", "r²SCAN": 4.7, "PBEsol": 4.92, "RPBE": 4.51, "optB86b-vdW": 4.57}, {"member": "IrO₂ (Ir site)", "r²SCAN": 4.58, "PBEsol": 4.5, "RPBE": 3.9, "optB86b-vdW": 4.36}]}, {"quantity": "the binding energy of the lowest pair of the guest and a vacancy, positive where they attract, in eV", "methods_and_checks": [{"for": ["TiB₂ (Ti site)", "ZrB₂ (Zr site)", "NbB₂ (Nb site)", "MoP (Mo site)", "HfB₂ (Hf site)", "TaB₂ (Ta site)", "IrO₂ (Ir site)"], "about": "Calculated in the DFT code at 0 K, at r²SCAN's structures, which began from a learned potential's search. The other methods are single points. In compounds, activation energies were on average 51% off the measured ones, and 9 of 10 were too high. That misses our mark for the values."}, {"for": ["RuO₂ (Ru site)"], "about": "The other methods are single points. In compounds, activation energies were on average 51% off the measured ones, and 9 of 10 were too high. That misses our mark for the values."}], "members": [{"member": "TiB₂ (Ti site)", "note": "Its own record lists a doubt.", "r²SCAN": 0.61, "PBEsol": 0.67, "RPBE": 0.61, "optB86b-vdW": 0.63}, {"member": "ZrB₂ (Zr site)", "note": "Its own record lists a doubt.", "r²SCAN": 0.33, "PBEsol": 0.49, "RPBE": 0.41, "optB86b-vdW": 0.49}, {"member": "NbB₂ (Nb site)", "note": "A host atom's hop limits the path, and atoms can take wrong sites well under its top. Cycles with two host atoms on wrong sites weren't tried, so the barrier is an upper bound. Its own record lists a doubt.", "r²SCAN": 0.0, "PBEsol": 0.0, "RPBE": 0.0, "optB86b-vdW": -0.01}, {"member": "MoP (Mo site)", "r²SCAN": 0.26, "PBEsol": 0.24, "RPBE": 0.24, "optB86b-vdW": 0.23}, {"member": "RuO₂ (Ru site)"}, {"member": "HfB₂ (Hf site)", "note": "Its own record lists a doubt.", "r²SCAN": 0.39, "PBEsol": 0.48, "RPBE": 0.42, "optB86b-vdW": 0.46}, {"member": "TaB₂ (Ta site)", "note": "A host atom's hop limits the path, and atoms can take wrong sites well under its top. Cycles with two host atoms on wrong sites weren't tried, so the barrier is an upper bound. Its own record lists a doubt.", "r²SCAN": 0.0, "PBEsol": -0.01, "RPBE": -0.01, "optB86b-vdW": -0.02}, {"member": "IrO₂ (Ir site)", "r²SCAN": 0.01, "PBEsol": 0.01, "RPBE": 0.01, "optB86b-vdW": 0.01}]}]}